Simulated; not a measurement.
{"formula": "Sr3(PO4)2", "space_group": "R-3m", "property": "point defect", "of": {"defect": "La on Sr's site", "site": ["Sr", "3a", 0, 0, 0]}, "method": {"name": "r²SCAN supercell at one k-point, searched from several starting structures in PBEsol, corrected for its size, and set against HSE06's band edges", "program": "VASP 6.6.1, with our DFT code for the band edges and the permittivity, and pydefect 0.10.1 for the correction", "known_error": "Twenty donors' levels were 0.15 eV from measured ones on average, but the seven deeper than 0.1 eV were 0.4 off and the worst 1.4; formation energies were 0.5 eV off for Schottky and Frenkel pairs, nearly all in halides, and a like calculation of neutral oxygen vacancies was 0.8 eV off."}, "notes": ["This La has its usual valence at a charge of +1, so at −3 the last electrons may be trapped on the host's atoms beside it. Only the nearest neighbours are listed, so longer bonds may be left out.", "The remaining notes are on the crystal's structure and ground state.", "The gap in r²SCAN is typically 20 to 30% too narrow, by our tests."], "caution": "Some of these results are doubtful; see the notes after them.", "structure": {"cell": {"a": 5.391, "c": 19.821}, "sites": [["Sr", "3a", 0, 0, 0], ["Sr", "6c", 0, 0, 0.2066], ["P", "6c", 0, 0, 0.4067], ["O", "6c", 0, 0, 0.3294], ["O", "18h", 0.156, 0.844, 0.5668]], "relaxed_in": "r²SCAN", "starting_structure": "a measured one from the Crystallography Open Database"}, "values": {"stable_charges": null, "transition_levels": null, "formation_energy_with_fermi_level_at_valence_band_top_eV": null, "formation_energy_with_fermi_level_in_mid_gap_eV": null}, "ground_state": {"method": "r²SCAN", "program": "our DFT code", "energy_above_hull_meV_per_atom": 0, "magnetic_order": "none"}, "notes_on_the_results": {"notes": ["Charges from +1 to −3 were calculated, in a supercell of 78 atoms whose images lie 10.6 Å apart. There, at one mean-value k-point, away from Γ, VASP relaxed 22 defect structures with PBEsol, and then, with r²SCAN, the best at each charge that the defect held. A relaxation stops, often at its first step in the second functional, once it is predicted to gain under 4 meV more in the first or 8 meV in the second, and that gain is counted. One that runs out of steps may have up to 50 meV left. The size correction (after Kumagai and Oba) uses a static permittivity of 8.3 to 19.8 by axis. Of two sites it is on the one that is lowest at a charge of +1, by 0.29 eV in PBEsol. Its other charges were started only there, and on another site its levels may differ.", "The band edges are HSE06's, by our DFT code, 7.4 eV apart. Aligned by the mean electrostatic potential, HSE06's valence-band top lies 0.83 eV below r²SCAN's, and its conduction-band bottom 0.17 eV above r²SCAN's, whose gap is 6.44 eV with the supercell's settings. Unless it is said below, a deep level stays put while those edges move, so its depth changes by that edge's shift.", "The defect's levels aren't settled, since at a charge of 0, −1 and −3 a run didn't finish or didn't settle.", "The study goes on without counting those runs of the defect, so none of the numbers below is settled. As the Fermi level rises through the gap, the defect's charge goes from +1 to 0, then −3. (+1/0) lies 4.81 eV above the valence-band top and 2.62 eV below the conduction-band bottom: its electron traps itself on a single La (one with 12 O neighbours). That comes from the closed shell's own orbital, counted from the band edge, which avoids the self-interaction that spreads such a carrier. This level moves with that edge, so HSE06's shift is no part of its depth. (0/−3) isn't settled: it comes out 7.00 eV above the valence-band top and 0.44 eV below the conduction-band bottom, but would move towards the trapped electron's level by as much as that one is too deep, divided by its change of charge. The crossing (+1/−3) doesn't depend on that, and lies 6.45 eV above the valence-band top. A missing state could only deepen the donor level.", "At a charge of +1, it has 12 O at 2.54 to 3.04 Å, where Sr had 12 O at 2.58 to 3.11 Å. At a charge of −3, it has 9 O at 2.29 to 3.31 Å and 1 P at 2.73 Å, where Sr had 12 O at 2.58 to 3.11 Å (of which 3 O are now 2.80 to 3.94 Å away), and lies 0.3 Å off the site, and one O atom has moved 1.0 Å away from the defect's site. At a charge of 0 the defect has the trapped electron. 100% of its orbital is on one La. The La's 12 bonds to O, of 2.54 to 3.04 Å, lengthen by between 0.01 and 0.18 Å.", "Formation energy, not settled: −0.43 eV with the Fermi level in mid-gap (−4.14 eV at the valence-band top and −0.66 eV at the conduction-band bottom), under the conditions of growth that favour the defect most, with chemical potentials, counted from the elements at 0 K, of −3.31 eV for La and −2.72 eV for Sr, in equilibrium with solid La₄P₃O₄ (structure by analogy), solid LaPO₄ from the Materials Project and solid La₃O₃(PO₄) from the Materials Project. Where the energy is below zero, the defect would form until it had moved the Fermi level.", "At a charge of 0 the defect can capture a hole from the valence-band top, which frees 4.81 eV. Its luminescence isn't settled, since its levels aren't, so these numbers are only for information. The atoms then move, by 2.4 amu^½ Å in mass-weighted distance, and give 1.12 eV to phonons, so the emission peaks at 3.70 eV. Of that relaxation, 0.54 eV is the correction for the cell's size, mostly for the ions' polarisation beyond it. The motion and its forces are only those within the cell. By the forces that set off that motion, the phonons' mean energy is 66 meV, and so the Huang–Rhys factor is 17. That makes the band 0.64 eV wide at half its height in the cold, and 0.69 eV at 300 K. The two states' parabolas cross 3.1 eV up, which is the classical barrier to capture without light. Any error in HSE06's gap passes into these energies.", "At a charge of 0, −1 and −3 at least one starting structure didn't settle, or rearranged the whole cell, and is left out. Where La has a partly filled d or f shell, its levels are less sure, since r²SCAN misplaces such a shell."]}, "run_times": {"this_property": ["Our DFT code, r²SCAN single point (13 atoms, 108 k-points): 6 s on 4 vCPUs (AMD EPYC).", "Our DFT code, HSE06 single point with band energies (13 atoms, 36 k-points, bands at 3 k-points): 30 s on 16 vCPUs (AMD EPYC).", "Our DFT code, r²SCAN single point with band energies (13 atoms, 128 k-points, bands at 4 k-points): 10 s on 4 vCPUs (AMD EPYC).", "Our DFT code, r²SCAN DFPT Γ-point phonons, permittivity and Born charges with their ground state (13 atoms, 108 k-points, further k-points of its own for the field's response): 18 s on 16 vCPUs (AMD EPYC).", "pydefect, finite-size charge corrections, 27 runs: 2 to 4 s each on 4 vCPUs (AMD EPYC), summing to 70 s.", "Its runs, timed or not, include those on the perfect crystal, and any on an element, but not those behind its hull of competing phases."]}}